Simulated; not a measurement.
{"title": "The residual resistivity of TiN (rock salt) with Al on sites of Ti, 2.9 for each 100 of all its sites, which is 6% of its Ti sites", "composition, at.%": {"Ti": 47.1, "N": 50.0, "Al": 2.9}, "the perfect crystal": "TiN (rock salt), Fm-3m (225)", "series": ["The residual resistivity of TiN (rock salt) with Al on sites of Ti", "The residual resistivity of TiN (rock salt) with defects, about 3 for each 100 of all the crystal's sites", "The residual resistivity of nitrides with Al on sites of the other element, about 3 for each 100 of all the crystal's sites"], "method": "The Kubo–Greenwood formula, summed by our own script on the levels and velocities of plane-wave PAW DFT in VASP 6.6.1, in r²SCAN, PBEsol and LDA, all on structures that PBEsol relaxed at 520 eV on 2×2×2 k-points. Each method has one self-consistent run on each cell, on 8 other inequivalent k-points, at 400 eV, with a Gaussian smearing of 0.1 eV and the PBE PAW datasets N, Al and Ti_pv. The runs have no spin, and no moments were tried. A periodic cell conducts perfectly by itself, so each one's conductivity, as a mean over directions, was summed with an added scattering rate η of 0.1 to 0.5 eV (a Lorentzian's half width), and fitted to 1/(ρ + aη) + cη. The result is the cells' mean ρ, and the extrapolation is our own. The atoms are at rest, so it leaves out phonons, as well as grain boundaries, surfaces, spin–orbit coupling and localisation beyond the cell.", "structures found by": "Three supercells of different shapes each had 104 Ti and 104 N sites. In each, 6 random Ti atoms were replaced by Al. Each cell was shaken and relaxed on the learned potential PET-MAD, and PBEsol then relaxed its atoms and its cell. The disorder is frozen in, and wasn't annealed. We didn't calculate whether the crystal would hold so much, or would hold it in this form, so a real film may instead have other defects, clusters or a second phase.", "our tests": "We compared about 680 of our results with about 3 defects for each 100 sites, in PBEsol, with the dilute limit by another method and program, which they needn't match exactly. In hosts with ample carriers, about 530 defects with no spin gave a median of 0.99 times that limit, with four fifths between 0.78 and 1.22 times, and all between 0.3 and 2.5. Another 70 weak scatterers, whose limit is under 5 µΩ·cm, gave 0.8 to 2.3 times, and 34 that were run with spin 0.2 to 1.9. In semimetals and other hosts with few carriers, 46 gave 0.1 to 3.3 times. That leaves out the cases that we call unresolved and ten whose guests lay in another place, and no larger amount was compared. The functionals share these errors, so their spread is no bound on them.", "lab check": "This method narrowly passed its lab check on crystals. r²SCAN (or PBEsol, for three with moments) was off by a factor of 1.32 on average, where our limit for passing is 1.35, against the measured residual resistivities of 21 crystals with 2 to 26% of vacancies or solutes. It gave 0.6 to 1.3 times the measured value, but 3.5 times for one nitride whose perfect crystal is unstable. It put in the right order all ten pairs that differ only in amount, and whose measured values differ by over 20%. None had interstitials or exchanged atoms, and none was of NiAl, TiN, Ru, Mo, Rh or Ir.", "results": {"r²SCAN": {"the residual resistivity, in µΩ·cm": 12.8, "the same from each cell alone, µΩ·cm": [13.3, 12.1, 13.1], "the same from η of 0.2 to 0.6 eV, µΩ·cm": 14.4, "the same for the perfect crystal, which should give zero, µΩ·cm": 0.2, "states at the Fermi level, per eV and atom": 0.38, "the perfect crystal's states there": 0.41}, "PBEsol": {"the residual resistivity, in µΩ·cm": 12.9, "the same from each cell alone, µΩ·cm": [13.5, 12.2, 13.0], "the same from η of 0.2 to 0.6 eV, µΩ·cm": 14.5, "the same for the perfect crystal, which should give zero, µΩ·cm": 0.2, "states at the Fermi level, per eV and atom": 0.39, "the perfect crystal's states there": 0.42}, "LDA": {"the residual resistivity, in µΩ·cm": 13.1, "the same from each cell alone, µΩ·cm": [13.6, 12.5, 13.2], "the same from η of 0.2 to 0.6 eV, µΩ·cm": 14.7, "the same for the perfect crystal, which should give zero, µΩ·cm": 0.2, "states at the Fermi level, per eV and atom": 0.39, "the perfect crystal's states there": 0.42}}, "the methods' range, as % of their mean": 2, "the resistivity over the number of defects for each 100 of all the sites, µΩ·cm": {"r²SCAN": 4.4, "PBEsol": 4.5, "LDA": 4.5}, "each element's rough share of the states at the Fermi level within the atoms' spheres, in r²SCAN, %": {"Ti": 89, "N": 11, "Al": 0}, "the relaxed cells, in PBEsol": {"density, g/cm³": 5.43, "the perfect crystal's density, g/cm³": 5.51, "swelling over the perfect crystal with as many sites, % by volume (unsure by 0.5 points or more)": -0.5, "the largest principal strain of any cell against the perfect crystal, at equal volumes, % (unsure by up to 2 points)": 0.2, "rms move of the atoms from their sites, Å": 0.03, "shortest and typical distance from an atom of the first element to the nearest of the second, Å": {"Al–Al": [2.92, 4.45], "Al–Ti": [2.96, 2.97], "Al–N": [2.02, 2.03], "Ti–Ti": [2.92, 2.95], "Ti–N": [2.07, 2.09], "N–N": [2.8, 2.96]}}, "the first cell": {"vectors, Å": [[6.305, -8.408, 6.308], [-10.504, -6.299, 0.004], [4.208, -6.303, -10.513]], "atoms, Å": [["N", -2.09, -16.81, -4.27], ["N", -2.1, -8.4, -8.41], ["N", 6.31, -14.71, -2.03], ["N", 8.42, -12.61, -2.1], ["N", 0.01, -16.74, -2.1], ["N", 2.1, -10.5, -6.31], ["N", 4.21, -8.4, -6.31], ["N", -4.19, -12.61, -6.38], ["N", 0.01, -14.71, -4.13], ["N", 2.11, -12.61, -4.2], ["N", 4.21, -10.51, -4.21], ["N", -4.19, -14.7, -4.19], ["N", 2.04, -14.71, -2.1], ["N", 4.21, -12.61, -2.1], ["N", 6.31, -10.5, -2.1], ["N", -2.02, -14.71, -2.1], ["N", -4.2, -8.4, -6.31], ["N", 4.27, -14.71, 0.0], ["N", 6.31, -12.68, 0.0], ["N", -2.1, -16.81, 0.01], ["N", -2.09, -10.5, -6.31], ["N", 0.01, -8.34, -6.31], ["N", 2.04, -6.31, -6.31], ["N", -6.3, -10.51, -6.31], ["N", -2.1, -12.61, -4.21], ["N", 0.01, -10.51, -4.2], ["N", 2.11, -8.4, -4.13], ["N", 4.21, -6.3, -4.21], ["N", -4.2, -10.51, -4.2], ["N", 0.01, -12.67, -2.1], ["N", 2.1, -10.44, -2.1], ["N", 4.14, -8.41, -2.1], ["N", -4.2, -12.62, -2.1], ["N", 0.0, -14.71, -0.07], ["N", 2.11, -12.61, 0.0], ["N", 4.21, -10.51, 0.0], ["N", -4.2, -14.7, -0.01], ["N", -4.2, -6.3, -4.21], ["N", 4.21, -12.6, 2.1], ["N", 6.31, -10.51, 2.1], ["N", -2.09, -14.71, 2.1], ["N", -2.1, -8.41, -4.2], ["N", 0.0, -6.3, -4.28], ["N", 2.1, -4.2, -4.2], ["N", -6.3, -8.4, -4.21], ["N", -2.09, -10.5, -2.1], ["N", 0.08, -8.4, -2.1], ["N", 2.1, -6.37, -2.1], ["N", -6.3, -10.5, -2.1], ["N", -2.1, -12.61, 0.0], ["N", 0.0, -10.51, 0.0], ["N", 2.11, -8.41, -0.07], ["N", 4.21, -6.3, 0.0], ["N", -4.2, -10.51, 0.0], ["N", 0.0, -12.61, 2.11], ["N", 2.1, -10.5, 2.1], ["N", 4.2, -8.4, 2.11], ["N", -4.2, -12.6, 2.17], ["N", -6.31, -6.3, -2.1], ["N", 2.1, -12.61, 4.2], ["N", 4.21, -10.5, 4.21], ["N", -4.2, -14.63, 4.21], ["N", -4.2, -8.4, -2.1], ["N", -2.1, -6.31, -2.1], ["N", 0.0, -4.21, -2.1], ["N", -8.41, -8.39, -2.1], ["N", -2.1, -8.41, 0.0], ["N", 0.0, -6.3, 0.0], ["N", 2.11, -4.2, 0.0], ["N", -6.3, -8.41, 0.01], ["N", -2.1, -10.5, 2.11], ["N", 0.0, -8.4, 2.11], ["N", 2.1, -6.31, 2.11], ["N", -6.3, -10.5, 2.17], ["N", -2.18, -12.61, 4.21], ["N", 0.0, -10.51, 4.21], ["N", 2.11, -8.4, 4.21], ["N", 4.26, -6.25, 4.21], ["N", -0.05, -16.86, -6.3], ["N", -6.31, -4.2, 0.0], ["N", 6.31, -16.81, -4.2], ["N", 8.41, -14.71, -4.2], ["N", 0.01, -18.91, -4.26], ["N", -4.2, -6.3, 0.01], ["N", -2.1, -4.2, 0.0], ["N", 0.0, -2.1, 0.0], ["N", -8.4, -6.3, 0.07], ["N", -4.2, -8.4, 2.11], ["N", -2.1, -6.3, 2.1], ["N", 0.01, -4.2, 2.11], ["N", -4.2, -14.64, -8.41], ["N", 2.1, -14.71, -6.3], ["N", 4.21, -12.6, -6.31], ["N", 6.39, -10.51, -6.31], ["N", -2.08, -14.79, -6.3], ["N", 2.11, -16.81, -4.2], ["N", 4.21, -14.71, -4.2], ["N", 6.31, -12.61, -4.21], ["N", -2.16, -12.61, -8.4], ["N", 0.01, -10.51, -8.4], ["N", 2.11, -8.4, -8.41], ["N", -6.23, -12.6, -8.4], ["N", -4.2, -10.57, -8.41], ["N", 0.0, -12.61, -6.31], ["Al", -2.08, -16.83, -6.3], ["Al", -4.19, -12.61, -8.41], ["Al", 0.0, -14.7, -2.1], ["Al", 0.0, -6.3, -6.31], ["Al", 2.11, -8.4, -2.1], ["Al", -4.22, -12.59, 4.2], ["Ti", 6.3, -12.61, -6.31], ["Ti", 2.11, -18.9, -4.2], ["Ti", 4.2, -16.81, -4.2], ["Ti", 6.32, -14.71, -4.2], ["Ti", 8.4, -12.62, -4.18], ["Ti", 0.0, -12.61, -8.4], ["Ti", 2.11, -10.5, -8.4], ["Ti", 4.2, -8.41, -8.4], ["Ti", 0.01, -14.7, -6.31], ["Ti", 2.1, -12.6, -6.3], ["Ti", 4.21, -10.5, -6.3], ["Ti", 0.02, -16.81, -4.18], ["Ti", 2.11, -14.71, -4.2], ["Ti", 4.22, -12.61, -4.2], ["Ti", 6.3, -10.51, -4.2], ["Ti", 0.0, -18.9, -2.1], ["Ti", 2.11, -16.81, -2.11], ["Ti", 4.2, -14.71, -2.11], ["Ti", 6.32, -12.59, -2.11], ["Ti", -2.09, -10.49, -8.41], ["Ti", 0.01, -8.41, -8.41], ["Ti", 2.12, -6.29, -8.42], ["Ti", -4.2, -14.71, -6.29], ["Ti", -2.08, -12.61, -6.29], ["Ti", 0.0, -10.51, -6.3], ["Ti", 2.12, -8.41, -6.31], ["Ti", 4.2, -6.31, -6.3], ["Ti", -2.1, -14.7, -4.21], ["Ti", 0.0, -12.6, -4.22], ["Ti", 2.11, -10.51, -4.21], ["Ti", 4.22, -8.4, -4.22], ["Ti", -2.1, -16.82, -2.1], ["Ti", 2.11, -12.61, -2.1], ["Ti", 4.22, -10.52, -2.11], ["Ti", 0.0, -16.82, 0.0], ["Ti", 2.11, -14.71, 0.0], ["Ti", 4.19, -12.61, 0.0], ["Ti", 6.31, -10.5, 0.0], ["Ti", -4.2, -10.5, -6.3], ["Ti", -2.1, -8.41, -6.3], ["Ti", 2.12, -4.2, -6.32], ["Ti", -4.2, -12.61, -4.21], ["Ti", -2.09, -10.51, -4.21], ["Ti", -0.01, -8.41, -4.2], ["Ti", 2.12, -6.3, -4.21], ["Ti", -4.19, -14.71, -2.1], ["Ti", -2.11, -12.6, -2.11], ["Ti", 0.0, -10.51, -2.11], ["Ti", 4.22, -6.3, -2.1], ["Ti", -2.11, -14.71, 0.01], ["Ti", 0.01, -12.6, 0.01], ["Ti", 2.11, -10.52, 0.01], ["Ti", 4.22, -8.4, 0.01], ["Ti", -2.09, -16.81, 2.11], ["Ti", 0.01, -14.71, 2.11], ["Ti", 2.1, -12.61, 2.09], ["Ti", 4.2, -10.5, 2.1], ["Ti", -6.3, -10.5, -4.21], ["Ti", -4.19, -8.4, -4.21], ["Ti", -2.11, -6.3, -4.19], ["Ti", 0.0, -4.19, -4.2], ["Ti", -4.19, -10.51, -2.09], ["Ti", -2.09, -8.4, -2.1], ["Ti", 0.0, -6.3, -2.1], ["Ti", 2.1, -4.19, -2.1], ["Ti", -4.2, -12.61, 0.01], ["Ti", -2.1, -10.51, 0.01], ["Ti", 0.0, -8.41, 0.01], ["Ti", 2.11, -6.29, 0.01], ["Ti", -4.2, -14.72, 2.09], ["Ti", -2.09, -12.61, 2.1], ["Ti", 0.0, -10.51, 2.1], ["Ti", 2.11, -8.4, 2.1], ["Ti", 4.19, -6.31, 2.08], ["Ti", -2.09, -14.71, 4.2], ["Ti", 0.0, -12.61, 4.21], ["Ti", 2.1, -10.5, 4.21], ["Ti", 4.2, -8.42, 4.21], ["Ti", -6.31, -8.4, -2.1], ["Ti", -4.2, -6.3, -2.11], ["Ti", -2.09, -4.2, -2.1], ["Ti", 0.0, -2.11, -2.11], ["Ti", -6.3, -10.51, 0.01], ["Ti", -4.2, -8.41, 0.01], ["Ti", -2.1, -6.3, 0.0], ["Ti", 0.01, -4.2, 0.0], ["Ti", -4.19, -10.49, 2.08], ["Ti", -2.1, -8.41, 2.11], ["Ti", 0.02, -6.3, 2.1], ["Ti", 2.1, -4.21, 2.09], ["Ti", -2.09, -10.5, 4.22], ["Ti", 0.0, -8.41, 4.21], ["Ti", -8.4, -8.41, -0.01], ["Ti", -6.29, -6.3, -0.01], ["Ti", -4.21, -4.19, 0.01], ["Ti", -2.1, -2.09, 0.0], ["Ti", 10.5, -14.71, -4.2], ["Ti", -6.29, -8.41, 2.11]]}, "run_times": ["relaxations with the learned potential PET-MAD, and not DFT, 4 runs (208 atoms): 31 to 91 s each on 4 vCPUs (AMD EPYC).", "PBEsol relaxation, in VASP, 4 runs (208 atoms): 1,105 to 1,440 s each on 32 vCPUs (AMD EPYC).", "r²SCAN single point with optical matrix elements, in VASP, 6 runs (208 atoms): 1,137 to 3,757 s each on 32 vCPUs (AMD EPYC, Intel Xeon).", "PBEsol single point with optical matrix elements, in VASP, 6 runs (208 atoms): 1,487 to 2,740 s each on 32 vCPUs (AMD EPYC).", "LDA single point with optical matrix elements, in VASP, 6 runs (208 atoms): 1,106 to 2,613 s each on 32 vCPUs (AMD EPYC, Intel Xeon)."]}